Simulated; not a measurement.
{"formula": "CaLa4P5", "space_group": "Immm", "property": "electric field gradients and quadrupole couplings", "method": {"name": "r²SCAN+rVV10", "program": "dft", "known_error": "In our tests on 74 crystals, 83 quadrupole couplings of various elements lay typically 10% from the measured ones, and within 25% four times in five, though small ones can be far off."}, "notes": ["The gradients are for atoms at rest. Vzz is the tensor's principal value of largest size. A coupling is the size of eQVzz/h, for the isotope's tabulated quadrupole moment Q (Stone, IAEA, INDC(NDS)-0833, 2021). A site's number counts its element's sites in the structure's order."], "caution": "Some of these results are doubtful; see the notes after them.", "values": {"sites": {"Ca": {"Vzz_1e21_V_per_m2": -0.38, "asymmetry": 0.86, "isotope": "43Ca", "quadrupole_coupling_size_MHz": 0.378, "highest_NQR_line_MHz": 0.075}, "La1": {"Vzz_1e21_V_per_m2": 0.63, "asymmetry": 0.19, "Vzz_axis": "along c", "isotope": "139La", "quadrupole_coupling_size_MHz": 3.14, "highest_NQR_line_MHz": 0.671}, "La2": {"Vzz_1e21_V_per_m2": 1.12, "asymmetry": 0.84, "Vzz_axis": "along b (towards a neighbouring P)", "isotope": "139La", "quadrupole_coupling_size_MHz": 5.59, "highest_NQR_line_MHz": 1.11}, "P1": {"Vzz_1e21_V_per_m2": 0.84, "asymmetry": 0.45}, "P2": {"Vzz_1e21_V_per_m2": 0.44, "asymmetry": 0.56}, "P3": {"Vzz_1e21_V_per_m2": -0.67, "asymmetry": 0.41}}}, "structure": {"cell": {"a": 4.266, "b": 6.005, "c": 21.256}, "sites": [["Ca", "2a", 0, 0, 0], ["La", "4i", 0, 0, 0.1982], ["La", "4i", 0, 0, 0.4024], ["P", "2d", 0.5, 0, 0.5], ["P", "4j", 0.5, 0, 0.1014], ["P", "4j", 0.5, 0, 0.3008]], "relaxed_in": "r²SCAN+rVV10", "starting_structure": "a calculated one from the Alexandria database"}, "ground_state": {"method": "r²SCAN+rVV10", "program": "dft", "energy_above_hull_meV_per_atom": 84, "magnetic_order": "none"}, "notes_on_the_results": {"notes": ["At Ca, P1, P2 and P3, a coarser mesh of k-points may change the gradient by up to a quarter, or by 0.04 × 10²¹ V/m² where it is small.", "Where the asymmetry is near 1, Vzz's sign and axis say little."]}, "run_times": {"this_property": ["r²SCAN+rVV10 single point with electric field gradients, 2 runs (10 atoms): 8 s (675 k-points) and 20 s (1,620 k-points) on 16 vCPUs (AMD EPYC)."]}}